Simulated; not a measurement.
{"formula": "SrCa2VF8", "space_group": "P2/m", "property": "electric field gradients and quadrupole couplings", "method": {"name": "r²SCAN+U (U = 1 eV on V)", "program": "dft", "known_error": "In our tests on 74 crystals, none a known magnet or with a U, 83 quadrupole couplings lay typically 10% from the measured ones, but small ones can be far off, and in four salts with nearly degenerate d orbitals Fe's Mössbauer splittings were mostly 1.6 to 3 times too large."}, "notes": ["The gradients are for atoms at rest. Vzz is the tensor's principal value of largest size. A coupling is the size of eQVzz/h, for the isotope's tabulated quadrupole moment Q (Stone, IAEA, INDC(NDS)-0833, 2021). A site's number counts its element's sites in the structure's order.", "The gradients are those of the magnetic state, whose order, uneven filling of the orbitals or slight distortion can give a site a gradient or an asymmetry that the structure's symmetry forbids. Where it makes a site's atoms differ, the largest is given. An NQR line leaves out the hyperfine field of that order, which would split it.", "The remaining notes are on the crystal's structure and ground state.", "In our tests on five chlorides and bromides, the gap in r²SCAN with a U was up to 1.5 eV too narrow. We have tested no fluoride, whose gap may be several eV too narrow.", "r²SCAN+U can choose the wrong magnetic order, or give one to a crystal that really has none."], "caution": "Some of these results are doubtful; see the notes after them.", "structure": {"cell": {"a": 4.028, "b": 7.521, "c": 5.43, "beta": 93.95}, "sites": [["Sr", "1a", 0, 0, 0], ["Ca", "2l", 0.5, 0.2627, 0.5], ["V", "1b", 0, 0.5, 0], ["F", "2m", 0.4947, 0, 0.7372], ["F", "2n", 0.4384, 0.5, 0.2399], ["F", "4o", 0.0368, 0.2738, 0.7506]], "relaxed_in": "r²SCAN+U (U = 1 eV on V)", "starting_structure": "a calculated one from the Alexandria database"}, "values": {"sites": {"Sr": {"Vzz_1e21_V_per_m2": 2.3, "asymmetry": 0.26, "isotope": "87Sr", "quadrupole_coupling_size_MHz": 17.0, "highest_NQR_line_MHz": 2.81}, "Ca": {"Vzz_1e21_V_per_m2": 1.84, "asymmetry": 0.58, "isotope": "43Ca", "quadrupole_coupling_size_MHz": 1.82, "highest_NQR_line_MHz": 0.376}, "V": {"Vzz_1e21_V_per_m2": -1.64, "asymmetry": 0.26, "Vzz_axis": "towards a neighbouring F", "isotope": "51V", "quadrupole_coupling_size_MHz": 2.06, "highest_NQR_line_MHz": 0.438}, "F1": {"Vzz_1e21_V_per_m2": -1.15, "asymmetry": 0.86}, "F2": {"Vzz_1e21_V_per_m2": 3.77, "asymmetry": 0.35}, "F3": {"Vzz_1e21_V_per_m2": 3.12, "asymmetry": 0.48}}}, "ground_state": {"method": "r²SCAN+U", "program": "dft", "energy_above_hull_meV_per_atom": 63, "magnetic_order": "ferromagnetic", "kind_of_order_is_decided_in_this_method": false}, "notes_on_the_results": {"notes": ["By Löwdin's projections, V's d orbitals hold 3.42 electrons, and dxy + dx²−y² − (dxz + dyz)/2 − dz² is +0.05, with z along the axis of Vzz. These counts move charge from anions to cations, so they compare only between sites with like neighbours, and to about 0.03 electron. A positive imbalance makes Vzz more positive, but uneven p orbitals, which aren't counted, often outweigh it.", "Where the asymmetry is near 1, Vzz's sign and axis say little.", "The remaining notes are on the crystal's structure and ground state.", "The magnetic order is undecided, since the lowest states are too close to rank with confidence.", "The gap depends on the order: in r²SCAN+U and on the same k-points, another state, with opposed spins and no net moment, has a gap that is 0.30 eV wider."]}, "run_times": {"this_property": ["r²SCAN+U single point with electric field gradients (12 atoms, 256 k-points, spin-polarised): 33 s on 16 vCPUs (Intel Xeon).", "r²SCAN+U single point (12 atoms, 256 k-points, spin-polarised): 37 s on 16 vCPUs (AMD EPYC).", "Together these used 19 vCPU-minutes."]}}